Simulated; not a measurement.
{"formula": "Sc6RuPd5", "space_group": "Cmmm", "property": "orbital make-up of the electronic states", "method": {"name": "r²SCAN, with Löwdin's projections of the states", "program": "our DFT code", "known_error": "In our tests on 61 crystals, our DFT code and VASP agreed within 0.05 eV on a centre and 1 point on a share nine times in ten, but another choice of orbitals often changes a share by 10 to 60% of itself, and typically moves a centre by 0.1 eV, or by 0.3 for an early metal's d and 0.7 for a metal's p."}, "notes": ["Our DFT code projects the states on free atoms' orbitals, made orthogonal by Löwdin's method, and our own script averages over energy, so counts and shares are approximate.", "A shell's centre is the mean energy of the middle 80% of its filled states, over all its element's atoms, and its marks are the means around their 10% and 90% points. Its count includes its share of the bonds, so a formally empty shell has one too.", "Energies are from the Fermi level, and states are counted down to −12 eV, or −17 for Sc 3d. A shell may have gaps between its marks, so its centre is a mean and needn't be a level. Weight in a distant band can pull a mark far out, and the centre too.", "Densities of states are of both spins, and are converged to about 5%, except beside narrow peaks and in dips. Those at the Fermi level are averaged over about 0.1 eV, so beside a steep edge they take in its tail.", "The rest of the states lies in shells that aren't named, such as most elements' outer s, or in no orbital, as between the atoms. Most metals' empty p shells aren't projected on, so their neighbours' counts and shares take in part of that weight.", "The d shell of Sc is wide enough to take in part of the neighbours' states, so its weight in the filled states and at the Fermi level can be too high."], "structure": {"cell": {"a": 4.639, "b": 13.903, "c": 6.533}, "sites": [["Sc", "4k", 0, 0, 0.2438], ["Sc", "8n", 0, 0.3363, 0.2471], ["Ru", "2b", 0.5, 0, 0], ["Pd", "2c", 0.5, 0, 0.5], ["Pd", "4i", 0, 0.1672, 0], ["Pd", "4j", 0, 0.1681, 0.5]], "relaxed_in": "r²SCAN", "starting_structure": "a calculated one from the Alexandria database"}, "values": {"filled_shells": {"Sc 3d": {"electrons_per_atom": 1.7, "centre_eV": -2.47, "lower_mark_eV": -4.5, "upper_mark_eV": -0.3}, "Ru 4d": {"electrons_per_atom": 7.6, "centre_eV": -2.2, "lower_mark_eV": -3.8, "upper_mark_eV": -1.5}, "Pd 4d": {"electrons_per_atom": 9.3, "centre_eV": -3.78, "lower_mark_eV": -4.6, "upper_mark_eV": -2.6}}, "states_at_the_fermi_level_per_eV_per_atom": 0.58, "mean_states_per_eV_per_atom_in_ranges_from_the_fermi_level": {"−1.5 to 0 eV": 0.44, "−0.3 to 0 eV": 0.55, "0 to 0.3 eV": 0.64, "0 to 1.5 eV": 0.96}, "shares_at_the_fermi_level_percent": {"Sc 3d": 49, "Pd 4d": 15, "Ru 4d": 7, "the rest": 29}, "states_at_the_fermi_level_per_eV_per_atom_of_its_element": {"Sc 3d": 0.57, "Ru 4d": 0.48, "Pd 4d": 0.21}}, "ground_state": {"method": "r²SCAN", "program": "our DFT code", "energy_above_hull_meV_per_atom": 11, "magnetic_order": "none"}, "notes_on_the_results": {"notes": ["Within 1.5 eV of the Fermi level the density of states, per eV and atom and averaged over about 0.1 eV, is highest (1.52) at +1.20 eV. Within 1.5 eV of the Fermi level it is lowest (0.34) at −0.70 eV."]}, "run_times": {"this_property": ["Our DFT code, r²SCAN single point with density of states (12 atoms, 384 k-points, 2,250-point k-mesh for the density of states): 59 s on 16 vCPUs (AMD EPYC)."]}}